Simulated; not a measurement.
{"formula": "Ca5GeBr12", "space_group": "C2/m", "property": "band gap", "method": {"name": "HSE06, without phonons or spin–orbit coupling, but for the values that name the coupling", "program": "dft"}, "notes": ["Whether the gap is direct is left open, since the calculated cell is nearly 3 copies of a smaller one, whose bands it folds together."], "structure": {"cell": {"a": 7.259, "b": 12.573, "c": 12.726, "beta": 100.96}, "sites": [["Ca", "2a", 0, 0, 0], ["Ca", "4g", 0, 0.3334, 0], ["Ca", "4h", 0, 0.1667, 0.5], ["Ge", "2d", 0, 0.5, 0.5], ["Br", "4i", 0.2156, 0, 0.6239], ["Br", "4i", 0.375, 0, 0.1256], ["Br", "8j", 0.2041, 0.3372, 0.6239], ["Br", "8j", 0.1245, 0.1668, 0.8737]], "relaxed_in": "r²SCAN+rVV10", "starting_structure": "a calculated one from the Alexandria database"}, "values": {"band_gap_eV": 4.49, "gap_type": null, "least_direct_gap_eV": null, "band_gap_with_spin_orbit_eV": 4.46}, "ground_state": {"method": "r²SCAN+rVV10", "program": "dft", "energy_above_hull_meV_per_atom": 3, "band_gap_eV": 3.93, "magnetic_order": "none"}, "notes_on_the_results": {"notes": ["The gap with spin–orbit coupling is HSE06's, less the 0.03 eV that the coupling takes from the gap in r²SCAN on this structure."], "on_the_method": {"known_error": "In our tests on ten ionic halides to which it gave 4 to 6 eV, HSE06 was 1.1 to 2.6 eV narrower than the measured band gap."}}, "run_times": {"this_property": ["HSE06 single point with band energies (18 atoms, 12 k-points, bands at 4 k-points): 34 s on 16 vCPUs (Intel Xeon).", "r²SCAN single point (18 atoms, 24 k-points): 12 s on 4 vCPUs (Intel Xeon).", "r²SCAN single point (18 atoms, 75 k-points): 6 s on 16 vCPUs (AMD EPYC).", "r²SCAN single point with band energies, 3 runs (18 atoms, 24 k-points): from 17 s (bands at 34 k-points) to 20 s (bands at 56 k-points) on 16 vCPUs (Intel Xeon), summing to 55 s.", "r²SCAN+SOC single point with band energies (18 atoms, 24 k-points, with a search for the band edges over many further k-points): 72 s on 16 vCPUs (Intel Xeon).", "Together these used 45 vCPU-minutes.", "Of these, the runs added for a study of the band edges with spin–orbit coupling (methods run: r²SCAN, r²SCAN+SOC) used 36 vCPU-minutes.", "A calculation may also rest on runs that weren't added for it."]}}